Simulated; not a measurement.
{"formula": "Ba2AgGa4Ge3", "space_group": "P-4m2", "property": "Bader charges", "method": {"name": "r²SCAN, with Bader's analysis of the density", "program": "our DFT code", "known_error": "In our tests on over 100 crystals, our DFT code's and VASP's mean charges of an element differed by 0.01 e in the median, and by about 0.3 e at most, in perchlorates, where our DFT code's match a calculation with all the electrons."}, "notes": ["Sites are numbered by element in the order of the structure's list, and are given only where an element's atoms differ by 0.05 e or more.", "A Bader charge is not an oxidation state: in a salt it's usually smaller, and in an alloy it also counts how the atoms share the space.", "Our own script averages the atoms' charges, and gives any maximum of the density on a bond between two like atoms of a non-metal or metalloid to those atoms.", "Electrons between the atoms, as in an electride, count as an atom's unless the density has a maximum there."], "values": {"mean_charges_e": {"Ba": 1.25, "Ag": -0.54, "Ga": 0.0, "Ge": -0.65}, "charges_of_unlike_sites_e": {"Ga1": 0.01, "Ga2": 0.04, "Ga3": -0.03, "Ge1": -0.51, "Ge2": -0.72}, "mean_basin_volumes_Å3": {"Ba": 26.3, "Ag": 23.5, "Ga": 19.8, "Ge": 24.8}}, "structure": {"cell": {"a": 4.69, "c": 10.447}, "sites": [["Ba", "2g", 0, 0.5, 0.2504], ["Ag", "1a", 0, 0, 0], ["Ga", "1c", 0.5, 0.5, 0.5], ["Ga", "1d", 0, 0, 0.5], ["Ga", "2g", 0, 0.5, 0.8748], ["Ge", "1b", 0.5, 0.5, 0], ["Ge", "2g", 0, 0.5, 0.6235]], "relaxed_in": "r²SCAN", "starting_structure": "a calculated one from the Alexandria database"}, "ground_state": {"method": "r²SCAN", "program": "our DFT code", "energy_above_hull_meV_per_atom": 76, "magnetic_order": "none"}, "run_times": {"this_property": ["Our DFT code, r²SCAN single point with Bader charges (10 atoms, 384 k-points): 40 s on 4 vCPUs (AMD EPYC)."]}}